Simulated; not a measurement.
{"formula": "Am6WO12", "space_group": "R-3", "property": "refractive index and optical absorption", "method": {"name": "r²SCAN by independent particles, moved to HSE06's gap, without excitons, local fields, phonons or spin–orbit coupling", "program": "dft"}, "notes": ["Optical spectrum by independent particles, in the DFT code with r²SCAN, without excitons, local fields, phonons or spin–orbit coupling. Every transition is moved up by 2.07 eV, which makes the least direct gap 2.16 eV, as in HSE06. That is also its band gap.", "The remaining notes are on the crystal's structure and ground state.", "Nearly all the compounds of Am from which the hull is built are copies of like elements' compounds, so a missing competing phase is likelier than usual.", "A partly filled 5f shell has several states in r²SCAN, and a calculation can end in one that is up to 0.1 eV per atom above the lowest, with another gap and another ranking of the magnetic orders. In our tests against measurement, r²SCAN bound trivalent americium too weakly, by about 0.8 eV for each Am atom, and tetravalent by 0.4. So it can make americium divalent where it really isn't.", "The ground state's moments on americium are the spins alone, without the orbital moments that spin–orbit coupling brings. In trivalent americium, the usual kind, the orbital moment cancels the spin, so americium may really have no moment.", "r²SCAN puts the filled 5f levels of americium too high and the empty ones too low, so the real gap may be much wider than r²SCAN's, as it was by 1.5 to 2 eV in our tests of three dioxides.", "The ground state's two gaps alone don't show whether spin–orbit coupling has inverted the bands.", "r²SCAN can choose the wrong magnetic order, or give one to a crystal that really has none."], "caution": "Some of these results are doubtful; see the notes after them.", "structure": {"cell": {"a": 10.004, "c": 9.677}, "sites": [["Am", "18f", 0.0478, 0.2571, 0.6513], ["W", "3a", 0, 0, 0], ["O", "18f", 0.0334, 0.226, 0.4016], ["O", "18f", 0.0404, 0.1803, 0.8918]], "relaxed_in": "r²SCAN", "starting_structure": "a guess, made by putting other elements into another crystal's structure, with its cell estimated from like compounds, by learned potentials and a fit to DFT's volumes"}, "values": {"refractive_index_at_589_nm": null, "onset_of_direct_absorption_at_1_per_μm_eV": null}, "ground_state": {"method": "r²SCAN", "program": "dft", "energy_above_hull_meV_per_atom": 0, "magnetic_order": "ferromagnetic"}, "notes_on_the_results": {"notes": ["The unshifted direct gap is under 0.15 eV. The dipoles grow as one over that gap, and a shift doesn't shrink them, so the absorption near the edge can be far too high. So none of the figures in these notes is given as a value.", "The transition across r²SCAN's least direct gap, at Γ, is weak: its Kane energy 2|p|²/m is 0.02 eV, as a mean over polarisations (0.00 across c and 0.06 along c). No transition at that point up to 3.0 eV higher has a mean Kane energy of 1 eV.", "Averaged over polarisations, absorption reaches 1 per μm (10⁴ cm⁻¹) at 2.16 eV, which is at the band gap of 2.16 eV, and 10 per μm at 2.37 eV. At 589 nm (2.10 eV) there is none.", "The polarisations' onsets lie close together: their spread, from where one reaches 1 per μm to where all do, is 0.08 eV.", "Up to 9 eV, the mean ε₂, smoothed by 0.1 eV, has peaks of 6.6 at 3.0 eV and 5.9 at 7.0 eV.", "With the ions held, the mean permittivity is 6.18 in the static limit, for a long-wave index of 2.49 and a birefringence of 0.095. At 589 nm the mean refractive index is 2.99 (2.98 across c and 2.99 along c), with a birefringence of 0.010. The mean index rises by 0.2342 from 656 to 486 nm, for an Abbe number of 8.5, which doesn't count, since the crystal absorbs at or near those wavelengths.", "Sunlight (AM1.5G) offers 11.4 mA/cm² above the band gap of 2.16 eV, of which a film 500 nm thick on a mirror, with no reflection at its front, absorbs 11.2. With only the radiative loss of a perfect absorber with that gap, the film's efficiency would be 19.2%.", "The shift exceeds the gap that it corrects, so the strength of the absorption near the edge is uncertain. In a magnet one shift for all transitions is crude, and those within an ion's own shell, which colour many such crystals, are missing. With Am, spin–orbit coupling could lower the edge by anything from almost nothing to about 1.2 eV, and no value from this spectrum is corrected for that. If p, d or f levels of Am and W form a band edge, spin–orbit coupling mixes them, which can brighten a weak or forbidden transition, though not one that parity forbids. r²SCAN misplaces the f levels of Am, so the transitions from or to them are unreliable.", "The remaining notes are on the crystal's structure and ground state.", "The gap depends on the magnetic order: on the k-points of the final runs in r²SCAN, an order with opposed spins at +11.7 meV per Am has a gap of about 0.4 eV, where the given order has none."], "on_the_method": {"known_error": "Our tests don't cover a spectrum that fails its checks."}}, "run_times": {"this_property": ["HSE06 single point with band energies, 2 runs (19 atoms, 28 k-points, bands at 4 k-points, spin-polarised): 5.3 to 6.2 min each on 16 vCPUs (Intel Xeon).", "PBEsol+U single point, 2 runs (19 atoms, 3×3×3 k-mesh, spin-polarised): 48 to 60 s each on 4 vCPUs (Intel Xeon).", "PBEsol+U search for the lowest filling of the orbitals (19 atoms, 3×3×3 k-mesh, spin-polarised, light settings): 8.8 min on 4 vCPUs (Intel Xeon).", "r²SCAN single point with independent-particle optics, 2 runs (19 atoms, 324 k-points, spin-polarised): 2.5 min (1 k-point for the optics, 100 empty bands) and 16 min (137 empty bands, k·p interpolation between the k-points) on 16 vCPUs (Intel Xeon).", "Together these used 8.6 vCPU-hours."]}}